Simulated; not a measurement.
{"formula": "BaMn2Sn2", "space_group": "I4/mmm", "property": "electric field gradients and quadrupole couplings", "method": {"name": "r²SCAN", "program": "dft", "known_error": "In our tests on 74 crystals, none a known magnet or with a U, 83 quadrupole couplings lay typically 10% from the measured ones, but small ones can be far off, and in four salts with nearly degenerate d orbitals Fe's Mössbauer splittings were mostly 1.6 to 3 times too large."}, "notes": ["The gradients are for atoms at rest. Vzz is the tensor's principal value of largest size. A coupling is the size of eQVzz/h, for the isotope's tabulated quadrupole moment Q (Stone, IAEA, INDC(NDS)-0833, 2021).", "Spin–orbit coupling is left out, which can move the gradients at and beside Sn. In our tests it moved some heavy elements' by next to nothing, and Bi's in Bi₂Se₃ by over half.", "The gradients are those of the magnetic state, whose order, uneven filling of the orbitals or slight distortion can give a site a gradient or an asymmetry that the structure's symmetry forbids. Where it makes a site's atoms differ, the largest is given. An NQR line leaves out the hyperfine field of that order, which would split it.", "The remaining notes are on the crystal's structure and ground state.", "r²SCAN can give a metal moments that are too large, or that the real one lacks, and can choose the wrong order.", "r²SCAN's large moments on Mn made several metals' volumes over 5% too large in our tests."], "caution": "Some of these results are doubtful; see the notes after them.", "values": {"sites": {"Ba": {"Vzz_1e21_V_per_m2": 1.06, "asymmetry": 0.0, "isotope": "137Ba", "quadrupole_coupling_size_MHz": 6.03, "highest_NQR_line_MHz": 3.01}, "Mn": {"Vzz_1e21_V_per_m2": 0.28, "asymmetry": 0.0, "Vzz_axis": "along c", "isotope": "55Mn", "quadrupole_coupling_size_MHz": 2.25, "highest_NQR_line_MHz": 0.674}, "Sn": {"Vzz_1e21_V_per_m2": 19.8, "asymmetry": 0.0}}}, "structure": {"cell": {"a": 4.752, "c": 11.771}, "sites": [["Ba", "2a", 0, 0, 0], ["Mn", "4d", 0, 0.5, 0.25], ["Sn", "4e", 0, 0, 0.3735]], "relaxed_in": "r²SCAN", "starting_structure": "a calculated one from the Materials Project"}, "ground_state": {"method": "r²SCAN", "program": "dft", "energy_above_hull_meV_per_atom": 0, "magnetic_order": "antiferromagnetic"}, "notes_on_the_results": {"notes": ["By Löwdin's projections, Mn's d orbitals hold 5.46 electrons, and dxy + dx²−y² − (dxz + dyz)/2 − dz² is +0.01, with z along the axis of Vzz. These counts move charge from anions to cations, so they compare only between sites with like neighbours, and to about 0.03 electron. A positive imbalance makes Vzz more positive, but uneven p orbitals, which aren't counted, often outweigh it.", "At Ba and Sn, a coarser mesh of k-points may change the gradient by up to a quarter, or by 0.04 × 10²¹ V/m² where it is small."]}, "run_times": {"this_property": ["r²SCAN single point with electric field gradients, 2 runs (5 atoms, spin-polarised): 27 s (1,600 k-points) and 37 s (3,087 k-points) on 16 vCPUs (AMD EPYC).", "r²SCAN single point (5 atoms, 864 k-points, spin-polarised): 48 s on 4 vCPUs (AMD EPYC).", "Together these used 20 vCPU-minutes."]}}